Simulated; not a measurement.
{"formula": "ZrMo2", "space_group": "Fd-3m", "property": "relaxed structure and ground state", "method": {"name": "rev-vdW-DF2", "program": "VASP 6.6.1", "in_general": "The crystal is relaxed with density functional theory in VASP, a plane-wave PAW code, using rev-vdW-DF2, a nonlocal van der Waals functional, with spin. DFT starts from a learned potential's guess (PET-MAD or PET-OMat) where that lies near the starting structure, and from the starting structure too where the guess goes far. A few collinear magnetic orders are tried wherever a moment survives, and the relaxation keeps the starting symmetry unless such an order lowers it. All this is at 0 K, for perfectly ordered crystals, without zero-point energy, spin–orbit coupling or a Hubbard U. VASP gives the energies, forces and stresses, and our own optimiser moves the atoms and the cell, with the stress corrected for the finite cutoff."}, "values": {"volume_Å3_per_atom": 18.07, "density_g_per_cm3": 8.67, "formation_energy_eV_per_atom": -0.128, "band_gap_eV": 0.0, "magnetic_order": "none"}, "structure": {"origin_choice": 2, "cell": {"a": 7.57}, "sites": [["Zr", "8a", 0.125, 0.125, 0.125], ["Mo", "16d", 0.5, 0.5, 0.5]], "relaxed_in": "rev-vdW-DF2", "starting_structure": "a measured one from the Crystallography Open Database", "before_relaxation": {"space_group": "Fd-3m", "origin_choice": 2, "cell": {"a": 7.587}, "sites": [["Zr", "8a", 0.125, 0.125, 0.125], ["Mo", "16d", 0.5, 0.5, 0.5]]}}, "measured": ["Measured at an unlisted temperature: a = 7.587 Å (Rapp, Journal of the Less-Common Metals 21, 27, 1970; COD 1522745). The relaxed volume is 0.7% smaller."], "notes_on_the_results": {"notes": ["Relaxed ZrMo₂: space group Fd-3m, 6 atoms in the primitive cell, 18.07 Å³ per atom, 8.67 g/cm³", "Neighbours: Zr has 12 Mo at 3.14 Å and 4 Zr at 3.28 Å. Mo has 6 Mo at 2.68 Å and 6 Zr at 3.14 Å [icosahedron].", "Formation energy: −0.128 eV per atom, from hcp Zr (space group P6_3/mmc) and bcc Mo (space group Im-3m).", "Magnetism: no moments. No lower state came from starting with parallel spins.", "Band gap (rev-vdW-DF2): none, so it is a metal. The density of states at the Fermi level, averaged over about 0.1 eV, is 0.54 per eV per atom."]}, "run_times": {"this_calculation": ["VASP, rev-vdW-DF2 single point, 4 runs (6 atoms): from 27 s (4×4×4 k-mesh, spin-polarised, light settings) to 50 s (6×6×6 k-mesh, spin-polarised, light settings) on 16 vCPUs, summing to 2.5 min.", "The learned potential PET-OMat, finite-difference Hessian to precondition DFT's relaxation (6 atoms): 7 s on 4 vCPUs (AMD EPYC).", "VASP, rev-vdW-DF2 relaxation (6 atoms, 6×6×6 k-mesh, 3 steps): 94 s on 16 vCPUs (AMD EPYC).", "VASP, rev-vdW-DF2 single point with band energies (6 atoms, 432 k-points, bands at 45 k-points): 51 s on 16 vCPUs (Intel Xeon).", "Together these used 79 vCPU-minutes."]}}